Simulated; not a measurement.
{"material": "amorphous Zr₅₈La₂₅Hf₁₇ oxide", "nominal_atomic_percent": {"Hf": 5.91, "La": 8.7, "O": 65.22, "Zr": 20.17}, "how_its_cells_were_made": "The learned potential PET-MAD-S 1.6 cooled 6 melts of about 99 atoms (starting temperature 4000 to 4400 K) at 87 to 270 K/ps, with its pressure corrected to DFT's, to 45% of their starting temperature, and then to 300 K in a few ps. VASP, in r²SCAN+rVV10 without spin, then relaxed each glass's atoms and volume at 0 K. Springs kept the hot anions from pairing. So fast a quench leaves more disorder than a real glass has, and the composition may really crystallise or unmix.", "cell": "Number 6 of 6. One cell's values scatter about the glass's.", "atoms_in_the_cell": {"Hf": 6, "La": 8, "O": 64, "Zr": 20}, "structure": {"method": "A learned potential's quench, last relaxed in r²SCAN+rVV10 by our DFT code.", "cubic_cell_side_angstrom": 11.003, "positions_angstrom": {"Hf": [[0.48, 5.52, 7.06], [6.8, 3.65, 4.23], [2.34, 7.95, 1.11], [1.72, 3.07, 4.16], [3.48, 0.29, 6.54], [9.95, 8.94, 6.48]], "La": [[0.81, 10.67, 3.32], [7.27, 10.26, 4.54], [10.99, 10.12, 9.82], [4.55, 0.91, 1.96], [7.23, 3.38, 0.69], [3.97, 5.29, 5.99], [0.88, 2.43, 0.78], [4.35, 5.14, 2.23]], "O": [[2.71, 3.04, 10.25], [3.87, 4.98, 8.74], [3.38, 4.16, 4.09], [4.42, 1.9, 7.77], [8.87, 0.48, 10.27], [9.15, 10.79, 6.09], [9.73, 5.0, 7.9], [7.88, 5.29, 5.48], [0.16, 0.27, 1.01], [7.48, 7.87, 2.69], [0.75, 6.41, 9.04], [3.05, 10.53, 4.69], [2.23, 6.68, 6.94], [7.5, 4.75, 2.64], [9.23, 8.99, 8.4], [5.38, 1.76, 10.74], [9.24, 5.48, 0.95], [0.37, 4.41, 10.65], [1.91, 8.7, 10.33], [10.52, 6.99, 6.1], [7.83, 6.16, 9.22], [1.58, 4.04, 7.95], [2.26, 0.28, 8.12], [5.59, 5.64, 4.19], [7.69, 9.42, 0.3], [2.39, 1.82, 2.64], [7.08, 1.63, 4.98], [8.84, 3.57, 9.85], [5.56, 10.88, 6.41], [5.49, 8.19, 5.14], [0.19, 8.92, 4.72], [0.14, 1.55, 9.49], [4.32, 7.64, 8.79], [0.65, 7.53, 2.1], [10.53, 1.97, 7.08], [0.67, 9.16, 7.67], [9.72, 9.5, 2.09], [9.47, 2.56, 1.54], [5.61, 2.94, 2.7], [8.21, 2.84, 7.01], [8.89, 3.34, 4.23], [6.1, 6.53, 7.34], [6.28, 4.0, 8.66], [9.72, 7.63, 10.69], [3.56, 9.23, 6.97], [2.38, 1.99, 5.98], [2.76, 6.05, 0.47], [8.09, 8.31, 5.67], [4.31, 7.63, 2.02], [9.75, 6.38, 3.47], [6.21, 7.31, 10.84], [6.54, 9.43, 8.78], [7.14, 1.25, 8.66], [5.27, 4.59, 11.0], [7.12, 0.88, 1.27], [0.22, 1.69, 4.43], [9.05, 0.52, 3.53], [5.12, 10.15, 0.3], [5.79, 3.67, 6.05], [2.66, 7.21, 4.13], [0.65, 4.02, 2.66], [5.45, 9.95, 3.0], [0.96, 4.9, 5.19], [2.68, 9.6, 2.25]], "Zr": [[2.1, 5.04, 9.84], [6.31, 1.86, 6.9], [6.69, 0.09, 10.31], [7.21, 6.86, 4.48], [7.71, 4.86, 7.43], [5.54, 6.02, 9.42], [2.3, 8.18, 8.25], [3.85, 8.84, 3.92], [9.42, 1.69, 5.3], [9.66, 4.38, 2.68], [7.96, 8.18, 9.69], [9.87, 5.54, 9.99], [1.35, 2.05, 7.86], [4.59, 3.04, 9.44], [9.09, 0.43, 1.52], [5.97, 8.67, 1.33], [9.17, 1.98, 8.79], [5.46, 8.58, 7.29], [9.49, 7.61, 1.77], [0.62, 6.97, 4.3]]}}, "density": {"method": "The volume that VASP's r²SCAN+rVV10 gave after the learned potential's quench.", "known_error": "It was 4% from the measured density (root mean square) in 45 oxide glasses and dense films.", "g_per_cm3": 6.27}, "thermal_conductivity": {"method": "Calculated by the harmonic theory of Allen and Feldman, in r²SCAN+rVV10 without spin, by our plane-wave PAW DFT code. That relaxed the cell's atoms again at its volume, to 0.003 eV/Å, and found its force constants by perturbation theory, at 500 eV and Γ. They were interpolated to 4×4×4 wavevectors, with the long-ranged forces of the Born charges. A mode's diffusivity sums its couplings to the others by the heat flux, and we gave that sum's delta function a Gaussian's standard deviation of 1.1 meV, which is four spacings of the lower half of the modes. The modes have Bose–Einstein statistics, and the structure is frozen at every temperature. Anharmonicity, the long free paths of sound waves, any electrons' heat and a film's interfaces are left out.", "known_error": "It usually reads low, and it failed its check on films. For about 55 bulk oxide glasses at room temperature, it gave a median 0.8 of the measured value, and 0.65 to 1.1 for eight in ten. About a quarter of those were measured as diffusivities, which we multiplied by our own heat capacities. For 19 oxide and nitride films the median was 0.8 too, but that range was 0.5 to 1.6, and it predicted the changes between one laboratory's films no better than assuming none. In–Zn and In–Ga–Zn oxides read 0.45 to 0.75, and no oxide of Hf or Zr could be checked. Other temperatures are nearly unchecked, and the cold values can be much lower still, as Si₃N₄'s was at 100 K.", "at_300_k_w_per_m_k": 0.903, "along_x_y_and_z_at_300_k_w_per_m_k": [0.908, 0.872, 0.929], "by_temperature_w_per_m_k": {"100 K": 0.463, "150 K": 0.64, "200 K": 0.762, "250 K": 0.845, "300 K": 0.903, "400 K": 0.972, "500 K": 1.01, "600 K": 1.03}}, "dielectric_response": {"method": "Perturbation theory in r²SCAN+rVV10 by our DFT code, on a shifted 2×2×2 mesh, with the ions' part from the harmonic modes at Γ. One soft mode can dominate that part in a cell.", "known_error": "These weren't themselves checked against measurements. In 356 oxide cells both constants were a median 2% above those of a method in VASP, whose static constant erred by about 25% against measured oxides. That one was 1.6 to 1.8 times too high for five of nine films with much La or Zr, and only 0.4 to 0.6 of the four highest measured constants, those of Nb₂O₅, SrTa₂O₆, LaLuO₃ and a bismuth borate.", "electronic_dielectric_constant": 4.46, "static_dielectric_constant": 25.9, "mean_born_charges_e": {"Hf": 5.07, "La": 4.27, "O": -2.59, "Zr": 5.07}}, "notes_on_the_results": {"remarks": ["1 of the 6 melts showed Bragg peaks at first, and ended amorphous only when cooled again, faster."]}, "run_times": ["r²SCAN+rVV10 relaxation, perturbation theory with a field and Allen–Feldman sums in our DFT code (98 atoms): 604 s on 16 vCPUs (AMD EPYC)."]}